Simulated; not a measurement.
{"material": "Two layers of WS₂, parallel, at +4% biaxial strain", "series": ["Two layers of WS₂, parallel: the biaxial strain changes"], "method": "Plane-wave PAW DFT in VASP, with static nuclei and a dipole correction, for a free-standing stack. It's relaxed in r²SCAN+rVV10 at 380 eV and 12×12 k-points, and again in each of rev-vdW-DF2, optB86b-vdW and LDA, on that method's own lattice. The lattice is the lone layer's, with the stated strain (positive is tensile). HSE06-D3(BJ) gives single points on the r²SCAN+rVV10 structures, at 350 eV and 9×9 k-points. Levels are generalised Kohn–Sham ones, on the mesh and the lines of symmetry, or for HSE06 on its mesh and at the main method's edges and valleys. Spin–orbit coupling is left out unless it's named, and starts with spin were tried in r²SCAN+rVV10. Each layer's type of structure is assumed, and it may never have been made in that form. The whole upper layer is shifted along the cell's long diagonal, and at each shift only its mean place in the plane is held. Each stacking keeps its symmetry, which in the hollows is threefold. Barriers and stresses are read from a Fourier series through those energies and slopes. Real bilayers switch by moving their walls, so the barrier gives no coercive field. The FFT grids are set by hand, so that compared runs share them, and VASP warns wherever one is under its accurate size.", "definitions": "In the eclipsed stacking the facing anions lie over each other, and the hollow ones are a third and two thirds of the cell's long diagonal from it. A stacking's letters are its planes' sites from the bottom, with capitals for the anions and a space between layers. Two layers are parallel if the sites run the same way from the first plane of each to its second. The binding energy is against the layers alone on the same lattice, per area of one interface, and a spacing is between the facing planes of atoms. The potential's step is the electrostatic potential in the vacuum above less that below, and so is positive where the dipole points up. An electron's vacuum level is that much higher below than above. The polarisation is the dipole per area, which is ε₀ times the step. The moved electrons are those that cross the middle of a gap as the layers are put together.", "known_errors": ["Against measurements, r²SCAN+rVV10's mean absolute error, as a share of their mean, is 16% for the steps of BN's and four dichalcogenides' parallel stacks of 2 to 6 layers (chiefly Wang et al., arXiv:2108.07659, and Cao et al., arXiv:2407.20303; 14 values, mostly too low; 18% in changes between like cases, with 13 of 16 the right way; mark met); 2.8% for a BN bilayer's steps up to 1.7 GPa (arXiv:2609.30491; 5 values, mostly too high; 13% in changes between like cases, with 10 of 10 the right way; mark met); 6% for the splittings at K between the layers of WSe₂ (2 values; 36% in changes between like cases, with 1 of 1 the right way; mark met); 7% for bilayers' shear modes (10 values, mostly too low; 29% in changes between like cases, with 4 of 4 the right way; mark met); 6% for their breathing modes (7 values, mostly too low; 48% in changes between like cases, with 5 of 5 the right way; mark met); 51% for a shear wall's width in WS₂ (Weston et al., arXiv:1911.12664, who don't define it; 1 value, too high; mark missed); 0.3% for hexagonal layers' lattice constants, against their bulk crystals' (11 values, mostly too high; 2.2% in changes between like cases, with 53 of 53 the right way; mark met); 1.6% for the distances between layers' middles, against their bulk crystals' (13 values, mostly too high; 3.4% in changes between like cases, with 67 of 67 the right way; mark met). The marks are our own, and were set beforehand.", "Barriers and binding energies weren't checked against measurements. In an early sample of these bilayers, the bridge's energy differs from the RPA's by 6% (40 cases, and 30% at worst) in r²SCAN+rVV10, and by 77% (40 cases, mostly above, and 124% at worst) in HSE06-D3(BJ). Neither the RPA nor HSE06-D3(BJ) has its own spacings, on which that energy depends steeply.", "The LDA has no long-range dispersion. Its binding energies in an early sample of bilayers differ from r²SCAN+rVV10's by 34% (144 cases, mostly below, and 50% at worst).", "In an early sample, Quantum ESPRESSO differs from VASP by 7% (47 cases, mostly below, and at worst −9.9 against +1.9 mV) in the step, and 11% (56 cases, mostly below, and 18% at worst) in the bridge's energy. Each such percentage is the sum of the differences' sizes over the sum of the values'. A later case can differ by more than the sample's worst.", "A Janus layer's own step differs between the codes through Quantum ESPRESSO's potentials, which were made for PBE. In one MoSSe layer its step is 11% under VASP's with PseudoDojo's and 5% over with SG15's, while harder potentials move VASP's by under 2%.", "Band edges and gaps weren't checked against measurements. These methods' gaps, HSE06's included, are usually under a free layer's quasiparticle gap."], "layers_from_the_bottom": [{"layer": "WS₂", "structure": "trigonal prismatic (H)", "r²SCAN+rVV10": {"own_lattice_constant_A": 3.173, "strain_percent": 4.0, "size_of_its_own_step_V": 0.0}}], "symmetry": "The two hollow stackings are each other's mirror images, with the same energy and opposite dipoles. So only the first is listed, and the bridge and the eclipsed stacking have no vertical dipole.", "lattice_constant_A": {"r²SCAN+rVV10": 3.3, "rev-vdW-DF2": 3.297, "optB86b-vdW": 3.295, "LDA": 3.256}, "binding_energy_in_the_lower_hollow_meV_per_A2": {"r²SCAN+rVV10": 20.5, "LDA": 12.63}, "stackings": {"first hollow": {"sites": "AbA BcB", "spacing_A": {"r²SCAN+rVV10": 3.083, "rev-vdW-DF2": 2.997, "optB86b-vdW": 3.01, "LDA": 2.871}, "potential's_step_mV": {"r²SCAN+rVV10": -65.4, "rev-vdW-DF2": -74.5, "optB86b-vdW": -71.3, "LDA": -98.2, "HSE06-D3(BJ)": -59.0}, "upward_force_left_on_the_upper_layer_eV_per_A_per_cell": {"HSE06-D3(BJ)": -0.126}, "electrons_moved_up_1e12_per_cm2": {"r²SCAN+rVV10": [2.1]}, "rise_of_the_mean_potential_at_the_atoms_between_the_layers_mV": {"r²SCAN+rVV10": -65.5, "rev-vdW-DF2": -74.6, "rev-vdW-DF2 with spin–orbit coupling": -73.9, "optB86b-vdW": -71.3, "LDA": -98.4, "HSE06": -59.1}, "shear_mode_of_rigid_layers_per_cm": {"r²SCAN+rVV10": 17.3, "rev-vdW-DF2": 18.4, "optB86b-vdW": 18.0, "LDA": 20.4}, "breathing_mode_of_rigid_layers_per_cm": {"r²SCAN+rVV10": 29.6, "rev-vdW-DF2": 30.6, "optB86b-vdW": 30.2, "LDA": 31.4}, "gap_eV": {"r²SCAN+rVV10": 0.596, "rev-vdW-DF2": 0.578, "rev-vdW-DF2 with spin–orbit coupling": 0.543, "optB86b-vdW": 0.598, "LDA": 0.513, "HSE06": 0.934}, "valence_and_conduction_edges_against_the_vacuum_above_eV": {"r²SCAN+rVV10": [-5.342, -4.746], "rev-vdW-DF2": [-5.375, -4.797], "rev-vdW-DF2 with spin–orbit coupling": [-5.378, -4.835], "optB86b-vdW": [-5.338, -4.74], "LDA": [-5.296, -4.783], "HSE06": [-5.543, -4.609]}, "their_places": {"r²SCAN+rVV10": ["Γ, with 45% and 55% on the layers from the bottom", "K, with 100% and 0% on the layers from the bottom"], "rev-vdW-DF2 with spin–orbit coupling": ["Γ, with 44% and 56% on the layers from the bottom", "K, with 99% and 1% on the layers from the bottom"], "HSE06": ["Γ, with 45% and 55% on the layers from the bottom", "K, with 100% and 0% on the layers from the bottom"]}, "splitting_of_the_top_two_filled_levels_at_K_meV": {"r²SCAN+rVV10": 72.0, "rev-vdW-DF2": 83.0, "rev-vdW-DF2 with spin–orbit coupling": 82.0, "optB86b-vdW": 79.0, "LDA": 112.0, "HSE06": 65.0}}, "bridge": {"sites": "midway between the hollows", "energy_over_the_first_hollow_meV_per_cell": {"r²SCAN+rVV10": 16.09, "LDA": 20.41, "HSE06-D3(BJ)": 27.49}, "spacing_A": {"r²SCAN+rVV10": 3.195, "LDA": 3.016}, "upward_force_left_on_the_upper_layer_eV_per_A_per_cell": {"HSE06-D3(BJ)": -0.119}}, "eclipsed": {"sites": "AbA AbA", "energy_over_the_first_hollow_meV_per_cell": {"r²SCAN+rVV10": 74.82, "optB86b-vdW": 76.37, "LDA": 74.73, "HSE06-D3(BJ)": 131.33}, "spacing_A": {"r²SCAN+rVV10": 3.73, "rev-vdW-DF2": 3.651, "optB86b-vdW": 3.655, "LDA": 3.664}, "upward_force_left_on_the_upper_layer_eV_per_A_per_cell": {"HSE06-D3(BJ)": -0.098}}}, "sliding_between_the_hollows": {"change_in_the_step_from_the_first_to_the_second_mV": {"r²SCAN+rVV10": 130.8, "rev-vdW-DF2": 149.1, "optB86b-vdW": 142.6, "LDA": 196.5, "HSE06-D3(BJ)": 117.9}, "half_the_change_in_polarisation_pC_per_m": {"r²SCAN+rVV10": 0.579, "rev-vdW-DF2": 0.66, "optB86b-vdW": 0.631, "LDA": 0.87, "HSE06-D3(BJ)": 0.522}, "methods_agree_on_that_change's_sign": "yes", "barrier_from_the_lower_hollow_meV_per_cell": {"r²SCAN+rVV10": 16.09, "LDA": 20.41}, "barrier_from_the_lower_hollow_meV_per_A2": {"r²SCAN+rVV10": 1.706, "LDA": 2.223}, "largest_shear_stress_out_of_the_lower_hollow_MPa": {"r²SCAN+rVV10": 453.0, "optB86b-vdW": 480.0, "LDA": 606.0}}, "lone_wall_between_opposite_domains": {"model": "These are worked out from each method's sliding curve and the layer's stiffness, by the continuum Frenkel–Kontorova model of two flat sheets that share the strain, and not from a cell with a wall in it. A shear wall runs along the slip, and a tensile one across it. The width is the slip over its steepest gradient.", "layer's_C11_and_C12_N_per_m": {"r²SCAN+rVV10": [119.6, 27.4], "rev-vdW-DF2": [111.9, 24.0], "optB86b-vdW": [112.7, 24.2], "LDA": [118.3, 25.5]}, "shear_wall's_energy_eV_per_nm": {"r²SCAN+rVV10": 0.892, "rev-vdW-DF2": 0.917, "optB86b-vdW": 0.898, "LDA": 1.018}, "shear_wall's_width_nm": {"r²SCAN+rVV10": 3.91, "rev-vdW-DF2": 3.63, "optB86b-vdW": 3.72, "LDA": 3.39}, "tensile_wall's_energy_eV_per_nm": {"r²SCAN+rVV10": 1.437, "rev-vdW-DF2": 1.463, "optB86b-vdW": 1.434, "LDA": 1.626}, "tensile_wall's_width_nm": {"r²SCAN+rVV10": 6.3, "rev-vdW-DF2": 5.79, "optB86b-vdW": 5.94, "LDA": 5.42}}, "r²SCAN+rVV10_along_the_long_diagonal": {"shift_from_the_eclipsed_stacking_A": [0.0, 0.953, 1.905, 2.382, 2.858], "energy_meV_per_cell": [74.82, 48.04, 0.0, 9.2, 16.09], "spacing_A": [3.73, 3.46, 3.083, 3.146, 3.195], "potential's_step_mV": [0.0, -10.3, -65.4, -41.7, 0.0]}, "r²SCAN+rVV10_structure_in_the_first_hollow": {"cell_A": [[2.8581, -1.6501, 0.0], [2.8581, 1.6501, 0.0], [0.0, 0.0, 24.0]], "fractional_positions": {"S": "0.0000 0.0000 0.3088; 0.0000 0.0000 0.4358; 0.3333 0.3333 0.5642; 0.3333 0.3333 0.6912", "W": "0.3333 0.3333 0.3723; 0.6667 0.6667 0.6277"}}, "run_times": ["r²SCAN+rVV10 relaxation in VASP, 8 runs (3 to 6 atoms): 40 to 300 s each on 8 vCPUs (AMD EPYC, Intel Xeon).", "r²SCAN+rVV10 relaxation in VASP, 4 runs (6 atoms): 164 to 291 s each on 16 vCPUs (AMD EPYC, Intel Xeon).", "r²SCAN+rVV10 single point and bands in VASP (6 atoms): 113 s on 16 vCPUs (AMD EPYC).", "r²SCAN+rVV10 single points in VASP (6 atoms): 495 s on 8 vCPUs (AMD EPYC).", "rev-vdW-DF2 relaxation in VASP, 10 runs (3 to 6 atoms): 35 to 174 s each on 8 vCPUs (AMD EPYC, Intel Xeon).", "rev-vdW-DF2 single point and bands in VASP (6 atoms): 71 s on 8 vCPUs (AMD EPYC).", "rev-vdW-DF2 single point and bands with spin–orbit coupling in VASP (6 atoms): 244 s on 16 vCPUs (AMD EPYC).", "rev-vdW-DF2 single points in VASP (6 atoms): 283 s on 8 vCPUs (AMD EPYC).", "optB86b-vdW relaxation in VASP, 10 runs (3 to 6 atoms): 37 to 168 s each on 8 vCPUs (AMD EPYC, Intel Xeon).", "optB86b-vdW single point and bands in VASP (6 atoms): 127 s on 8 vCPUs (AMD EPYC).", "optB86b-vdW single points in VASP (6 atoms): 201 s on 8 vCPUs (Intel Xeon).", "LDA relaxation in VASP, 10 runs (3 to 6 atoms): 15 to 210 s each on 8 vCPUs (AMD EPYC, Intel Xeon).", "LDA single point and bands in VASP (6 atoms): 61 s on 8 vCPUs (AMD EPYC).", "LDA single points in VASP (6 atoms): 197 s on 8 vCPUs (Intel Xeon).", "HSE06-D3(BJ) single point in VASP, 3 runs (6 atoms): 390 to 1,393 s each on 32 vCPUs (AMD EPYC, Intel Xeon).", "r²SCAN+rVV10 single points with spin in VASP (6 atoms): 321 s on 8 vCPUs (AMD EPYC).", "r²SCAN+rVV10 single points of the layers, together and alone, in VASP (6 atoms): 170 s on 8 vCPUs (AMD EPYC)."]}